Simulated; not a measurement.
{"formula": "VWIr6", "space_group": "P4/mmm", "property": "plasma frequency and Fermi velocity", "method": {"name": "r²SCAN", "program": "The DFT code and BoltzTraP2 26.3.1", "known_error": "In our tests on 28 metals, its plasma frequencies missed the measured ones by 13% in the median and were mostly too high, most of all in the magnets Fe and FeSn, at 1.7 and 2.6 times the measured."}, "notes": ["BoltzTraP2 interpolated the bands from 2873 irreducible k-points. The sums over the Fermi surface are at 300 K, without spin–orbit coupling. The plasma frequency is Drude's, unscreened. All electrons are taken to have one mean free path λ, which isn't calculated. Correlations that make electrons heavier are left out."], "structure": {"cell": {"a": 5.431, "c": 3.842}, "sites": [["V", "1a", 0, 0, 0], ["W", "1c", 0.5, 0.5, 0], ["Ir", "2f", 0, 0.5, 0], ["Ir", "4k", 0.2485, 0.2485, 0.5]], "relaxed_in": "r²SCAN", "starting_structure": "a calculated one from the Alexandria database"}, "values": {"plasma_frequency_eV": 5.53, "rms_fermi_velocity_1e5_m_per_s": 5.92, "resistivity_times_mean_free_path_1e-16_ohm_m2": 10.5, "lowest_plasma_frequency_eV": 5.45, "highest_plasma_frequency_eV": 5.58, "resistivity_times_mean_free_path_along_best_axis_1e-16_ohm_m2": 10.3, "resistivity_times_mean_free_path_along_worst_axis_1e-16_ohm_m2": 10.8}, "ground_state": {"method": "r²SCAN", "program": "dft", "energy_above_hull_meV_per_atom": 30, "magnetic_order": "none"}, "notes_on_the_results": {"notes": ["The plasma frequency is 5.58 eV in the ab plane and 5.45 along c, with a root mean square of 5.53. On their own k-mesh, these sums have 0.47 states per eV and atom at the Fermi level.", "The resistivity times λ is 10.3 × 10⁻¹⁶ Ω m² in the ab plane and 10.8 along c, with a harmonic mean of 10.5."]}, "run_times": {"this_property": ["r²SCAN single point with band energies, 2 runs (8 atoms, 350 k-points): 8 s (bands at 80 k-points) and 10 s (bands at 180 k-points) on 4 vCPUs (AMD EPYC).", "r²SCAN single point with band energies, 9 runs (8 atoms, 350 k-points): from 10 s (bands at 441 k-points) to 38 s (bands at 1,125 k-points) on 16 vCPUs (AMD EPYC), summing to 2.5 min.", "BoltzTraP2, band interpolation and Boltzmann transport, 5 runs (8 atoms, 11 bands): from 6 s (80 irreducible k-points) to 63 s (2,873 irreducible k-points) on 4 vCPUs (Intel Xeon), summing to 1.7 min.", "Together these used 48 vCPU-minutes."]}}